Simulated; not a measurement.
{"step": "SiH2Cl2* → SiHCl2* + H*", "covered_by": "CH2CHCH2*, 7 in the cell, or 4.4 a nm²", "face": "MnP-type RhSi(011)", "about": "Part of a network of reactions for the thermal atomic layer deposition of RhSi on itself. The slab was cut from the crystal at rev-vdW-DF2's lattice (a = 5.570, b = 3.107, c = 6.393 Å), and is 7.0 Å thick, with its lowest 50% of atoms held and Si outermost. In rev-vdW-DF2 it had the lowest surface energy of 38 endings of 9 low-index faces that aren't polar, each in its smallest cell, at chemical potentials midway between those of the film's equilibria with its two neighbouring solids. In rev-vdW-DF2's tests of this slab with Cl, CO and an adatom, a finer k-mesh than the energies' moved an energy of adsorption by up to 0.02 eV (1.2%), and more held layers by 0.05 eV (3.8%), where the percentages are of those energies' mean size. The film is taken to be this form of the crystal, though it may grow in another, or be amorphous.", "method": "Plane-wave PAW DFT in our DFT code. rev-vdW-DF2 made the structures and vibrations, from starts that learned potentials proposed, and r²SCAN+rVV10, optB88-vdW and RPBE are single points on those structures. optB88-vdW is close kin to rev-vdW-DF2, so their agreement shows little. RPBE has no dispersion, so it binds large fragments too weakly, to the slab and to each other. A star marks what is adsorbed. Energies are electronic, with no zero-point energy unless they say so. PET-MAD ran with D3 dispersion. The slab is Rh48Si48, with its lowest 48 atoms held, in a cell of 1.58 nm² by 27.5 Å, with a dipole correction. Its k-mesh is 2×2 shifted for structures and 2×2 shifted for energies, which are extrapolated from a Gaussian smearing of 0.2 eV. Each energy had a search for lower electronic states. rev-vdW-DF2's also tested for a magnet, and the other methods have spin only where it found one. In a bond or a structure the slab's atoms are marked (s) and the layer's (l), and z is from the slab's highest atom under the layer alone. Atoms count as bonded within 1.22 times the sum of their covalent radii plus 0.1 Å, and hollows of different stacking aren't told apart. Wavenumbers are with the slab held still, so by the reduced mass the stretch of a bond to one of its atoms is too low, by up to about half where that atom is much the lighter. The layer is held still too, so the stretch of a heavy atom's bond to one of its light atoms can be several times too low. The layer's copies are spectators, and whatever the equation names is added to them. Every structure has that same count, which stay whole on the slab but are arranged anew, and its energy is taken against the layer alone, as its own search arranged it, which needn't be the lowest way. What is added can squeeze the spectators into the rest of a small cell, which can cost more than on a wide face at this coverage. Only a metal atom that is added, bare or in a complex, may bond to spectators, and not if one of its ligands is their like. Any other bond to one counts as another species, and so as another step. Whether such a layer would form, or last at a process's temperature, isn't tested here. Each reactant and product is at its lowest found, in a cell of its own with the whole layer. But SiH2Cl2* was sought by landing the free molecule, so a lower form may lie behind a barrier. A path may pass through such a form, and the values still count from the given one.", "the_layer_alone_in_rev-vdW-DF2": {"copies_by_their_bonds": {"C to 1 Si": 4, "C to 1 Rh (×2); C to 1 Si": 2, "C to 1 Rh; C to 1 Si (×2)": 1}}, "search": "The learned potential PET-MAD began 18 scans and 40 guesses with the bonds half made, tried tops in 96 further arrangements of the spectators, and refined the lowest. DFT tried 2 of its lowest paths, and a lower one may exist. Moves between sites, of the spectators too, are taken to be faster than the step.", "known_errors": ["Against 15 barriers of small molecules on Ru, Rh, Ir and NiAl, derived from measurements (three are those of functionals that match molecular beams, one of them RPBE), the mean absolute error was 0.41 eV (46% of the mean size) in rev-vdW-DF2, 0.50 (55%) in r²SCAN+rVV10, 0.35 (39%) in optB88-vdW and 0.16 (18%) in RPBE. On average rev-vdW-DF2 put the 7 from the gas 0.56 eV (77%) too low, the 5 splittings on the surface 0.29 eV (31%) too low and the 3 recombinations 0.28 eV (22%) too high. In rev-vdW-DF2, 29 differences between them of over 0.2 eV (0.87 on average) were 58% off, and 86% had the right sign. So rev-vdW-DF2 missed our pass mark (0.2 eV and 25%, with differences under 50% off and 85% right in sign). RPBE met it. Trends between faces are barely tested. No measured case had a halogen, a precursor or a large ligand, or was on Mo or a silicide.", "That check is of clean faces. Among spectators only two values were checked, water's binding among O on Ru and CO's barrier to burning among O on Rh (with 0.44 of a layer, against the measured 0.5), and the mean absolute error was 0.18 eV (20% of the mean size) in rev-vdW-DF2, 0.33 (37%) in r²SCAN+rVV10, 0.18 (21%) in optB88-vdW and 0.27 (30%) in RPBE. These are too few for a pass.", "A lower arrangement may exist. A fragment that is no step's reactant has seldom had such a start.", "Of 161 random states and tops on covered faces, a search twice as long from another seed found one lower by over 0.1 eV for 29 (18%), by 1.12 eV at most, and only a higher one for 25. It found one for 1 of the 2 that had none.", "In 14 random cases with no spin in the narrower cells, VASP's r²SCAN+rVV10 gave the saddles' heights over their two ends within 0.008 eV of this program's on average (1.0% of their mean size), and 0.04 eV at worst."], "outcome": "The top is a saddle that was converged on DFT's forces, with a negative curvature along its mode. DFT relaxations from its two sides gave the structures before and after it. Those could stop at 0.05 eV/Å, so either may be a shelf and no true minimum. It's the highest point of a path of several stages, not all of which DFT followed. The reactants are still whole on both sides of this saddle, so it only changes how they're bound. A further search went on from there towards the products, and its top lies 0.25 eV lower in rev-vdW-DF2, though that is no converged saddle.", "top_above_the_reactants_eV": {"covered": {"rev-vdW-DF2": 1.19, "r²SCAN+rVV10": 1.12, "optB88-vdW": 1.38, "RPBE": 2.33, "range": "1.21 eV, 80% of their mean size (0.26 eV without RPBE)"}, "clean": {"rev-vdW-DF2": -0.01, "r²SCAN+rVV10": -0.02, "optB88-vdW": 0.06, "RPBE": 0.04}}, "top_above_the_free_molecule_eV": {"covered": {"rev-vdW-DF2": 0.82, "r²SCAN+rVV10": 0.74, "optB88-vdW": 0.88, "RPBE": 2.5, "range": "1.76 eV, 143% of their mean size (0.14 eV without RPBE)", "signs": "agree"}, "clean": {"rev-vdW-DF2": -0.48, "r²SCAN+rVV10": -0.54, "optB88-vdW": -0.48, "RPBE": 0.26}}, "top_above_the_products_eV": {"covered": {"rev-vdW-DF2": 1.63, "r²SCAN+rVV10": 1.8, "optB88-vdW": 1.5, "RPBE": 1.59, "range": "0.30 eV, 18% of their mean size (0.30 eV without RPBE)"}, "clean": {"rev-vdW-DF2": 1.26, "r²SCAN+rVV10": 1.39, "optB88-vdW": 1.2, "RPBE": 1.07}}, "reaction_energy_eV": {"covered": {"rev-vdW-DF2": -0.45, "r²SCAN+rVV10": -0.67, "optB88-vdW": -0.13, "RPBE": 0.74, "range": "1.41 eV, 283% of their mean size (0.54 eV without RPBE)", "signs": "differ, but only by RPBE's"}, "clean": {"rev-vdW-DF2": -1.27, "r²SCAN+rVV10": -1.41, "optB88-vdW": -1.14, "RPBE": -1.03}}, "rise_of_the_top_from_the_clean_face_eV": {"rev-vdW-DF2": 1.3, "r²SCAN+rVV10": 1.28, "optB88-vdW": 1.36, "RPBE": 2.24, "range": "0.96 eV, 62% of their mean size (0.08 eV without RPBE)", "signs": "agree"}, "rates": {"about": "By transition-state theory, at kT/h over the highest in free energy of the top and the two sides, with no tunnelling, diffusion or count of equivalent paths. Where two fragments meet, a constant is per site, and is to be multiplied by both coverages. The adsorbate's atoms vibrate harmonically on a rigid slab, with imaginary modes and those under 50 cm⁻¹ raised to that, which understates the entropy of what is loosely bound. They leave out the layer's own vibrations and the entropy of its arrangements.", "°C": [200, 300, 400], "forward": {"rev-vdW-DF2_zero_point_change_to_the_top_eV": -0.03, "rev-vdW-DF2_prefactor_over_the_top_at_300_°C_per_s": "2.1e+11", "log10_rate_constant_per_s": {"rev-vdW-DF2": [-0.9, 1.2, 2.7], "r²SCAN+rVV10": [-0.3, 1.8, 3.2], "optB88-vdW": [-3.0, -0.5, 1.3], "RPBE": [-13.1, -8.8, -5.8], "range": [12.8, 10.6, 9.0], "range_without_RPBE": [2.7, 2.3, 1.9]}}, "backward": {"rev-vdW-DF2_zero_point_change_to_the_top_eV": 0.03, "rev-vdW-DF2_prefactor_over_the_top_at_300_°C_per_s": "1.6e+13", "log10_rate_constant_per_s": {"rev-vdW-DF2": [-4.5, -1.4, 0.8], "r²SCAN+rVV10": [-6.3, -2.8, -0.5], "optB88-vdW": [-3.1, -0.3, 1.7], "RPBE": [-4.0, -1.0, 1.1], "range": [3.2, 2.5, 2.2], "range_without_RPBE": [3.2, 2.5, 2.2]}}, "from_the_gas": {"about": "Of an ideal gas that is trapped at every collision, and then either leaves or takes this step, on 15 sites a nm². It assumes a free way to where the path begins, which may be a ready hole in the layer, so the real chance may be orders of magnitude lower.", "collisions_per_site_and_s_at_10_Pa": [8000.0, 7300.0, 6700.0], "log10_chance_per_collision_if_the_way_in_is_free": {"rev-vdW-DF2": [-13.3, -11.6, -10.4], "r²SCAN+rVV10": [-12.4, -10.9, -9.8], "optB88-vdW": [-13.9, -12.1, -10.9], "RPBE": [-31.2, -26.4, -23.0], "range": [18.8, 15.5, 13.2], "range_without_RPBE": [1.5, 1.2, 1.1]}}}, "in_rev-vdW-DF2": {"apart": {"SiH2Cl2*": "it lies clear of the slab", "SiHCl2*": "Si to 2 Rh; H to 1 Rh", "H*": "H to 1 Rh"}, "along_the_path": {"before": {"eV_against_the_top_on_the_structures_mesh": -0.01, "parting_Si2–H4_Å": 1.5, "bonded": "no bond to the slab"}, "top": {"eV_against_the_top_on_the_structures_mesh": 0.0, "parting_Si2–H4_Å": 1.54, "bonded": "Si to 1 Rh; H to 1 Rh"}, "after": {"eV_against_the_top_on_the_structures_mesh": -0.27, "parting_Si2–H4_Å": 1.74, "bonded": "Si to 1 Rh and 1 Si; H to 1 Si; H to 1 Rh"}}, "at_the_top": {"bonds_to_the_slab_Å": {"Si2–Rh(s)": [2.91], "H4–Rh(s)": [1.95]}, "own_bonds_Å": {"Cl1–Si2": 2.07, "Si2–H3": 1.49, "Si2–H4": 1.54, "Si2–Cl5": 2.08}, "bader_charge_e": -0.07, "bader_charges_e": {"Cl1": -0.74, "Si2": 2.63, "H3": -0.64, "H4": -0.59, "Cl5": -0.73}, "work_function_eV": {"the_layer_alone": 4.34, "with_it": 4.41}, "wavenumbers_cm-1": "36i 48 64 78 85 173 212 450 522 545 723 769 914 1769 2098", "to_the_nearest_spectators_Å": ["H3–H(l) 1.95", "H4–H(l) 2.71", "H3–C(l) 2.72"], "structure_Å": "Cl1 0.00 0.00 3.16; Si2 1.82 -0.01 2.17; H3 2.11 1.42 1.85; H4 1.85 -1.12 1.11; Cl5 3.28 -0.49 3.58; Rh(s) 1.43 -0.46 -0.68; H(l) 3.53 2.75 1.72; H(l) 1.37 -3.71 1.74; C(l) 1.50 3.69 3.23"}}, "notes": ["In RPBE the reactant lies above the free molecule at this structure, so barriers and rates from that state mean little there."], "doubts": ["Some of these results are doubtful; see the notes after them."], "notes_on_the_results": {"doubts": ["In rev-vdW-DF2 2 of 5 starts of SiH2Cl2* on the clean face didn't stay as they were. The lowest of those became SiHCl* + Cl* + H*, 1.36 eV below the given state, which may be short-lived.", "In rev-vdW-DF2 4 of 5 starts of SiHCl2* on the clean face didn't stay as they were. The lowest of those became SiHCl* + Cl*, 0.38 eV below the given state, which may be short-lived."]}, "run_times": ["a search for a fragment's layers with the learned potential PET-MAD (208 atoms): 9,397 s on 16 vCPUs (AMD EPYC).", "anneals by molecular dynamics, and relaxations with a learned potential, and not DFT (152 atoms): 125 s on one shared H100.", "relaxations with a learned potential, and not DFT (152 atoms): 3 s on one shared H100.", "rev-vdW-DF2 relaxation of a slab in our DFT code, 5 runs (152 atoms): 181 to 674 s each on 16 vCPUs (AMD EPYC).", "rev-vdW-DF2 single point on a slab in our DFT code, with a search for lower electronic states, 4 runs (152 to 157 atoms): 73 to 388 s each on 16 vCPUs (AMD EPYC, Intel Xeon).", "a search for a fragment's poses with the learned potential PET-MAD (101 atoms): 708 s on 16 vCPUs (AMD EPYC).", "a search for a step's saddles with the learned potential PET-MAD, 3 runs (101 to 157 atoms): 1,481 to 4,233 s each on 16 vCPUs (AMD EPYC, Intel Xeon).", "a search for a fragment's poses among spectators with the learned potential PET-MAD (157 atoms): 678 s on 16 vCPUs (AMD EPYC).", "rev-vdW-DF2 search for a saddle and its ends in our DFT code, with the learned potential PET-MAD choosing the steps, 2 runs (157 atoms): 2,599 to 2,836 s each on 16 vCPUs (AMD EPYC, Intel Xeon).", "r²SCAN+rVV10 single point on a slab in our DFT code, with a search for lower electronic states, 2 runs (152 to 157 atoms): 179 to 219 s each on 16 vCPUs (AMD EPYC).", "optB88-vdW single point on a slab in our DFT code, with a search for lower electronic states, 2 runs (152 to 157 atoms): 48 to 100 s each on 16 vCPUs (AMD EPYC, Intel Xeon).", "RPBE single point on a slab in our DFT code, with a search for lower electronic states, 2 runs (152 to 157 atoms): 46 to 150 s each on 16 vCPUs (AMD EPYC, Intel Xeon).", "rev-vdW-DF2 force constants of an adsorbate by finite differences in our DFT code (157 atoms): 1,658 s on 16 vCPUs (Intel Xeon)."]}